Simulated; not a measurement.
{"material": "amorphous C₇₄H₂₆ at 1.792 g/cm³", "family": "covalent amorphous films", "design": {"base": "C", "second": "H", "second_percent": 26, "third": null, "third_percent": 0, "fourth": null, "fourth_percent": 0, "packing": 62}, "nominal_atomic_percent": {"C": 74.0, "H": 26.0}, "method": "One cell of this glass, which learned potentials quenched from the melt and DFT then relaxed. One cell's values scatter about the glass's. Springs hindered gas molecules from forming while it was hot, and where there is Si they also hinder any O from bonding to C or H. The density is an input. So fast a quench leaves far more dangling bonds than a real film has, and the composition may really crystallise or unmix. VASP then calculated the cells in r²SCAN+rVV10 at one k-point, without spin. A cell counts as relaxed if no force is over 0.15 eV/Å. A learned potential proposes how the ions follow a strain or a field, and directions in which it slides are pinned. That can leave one cell's modulus a fifth too high. The moduli are Voigt's averages, an upper bound. Neighbours are counted within 0.4 Å of the sum of their covalent radii but not across four-membered rings, and their means are over the atoms other than hydrogen. The mean bond length averages each kind of bond's median, and leaves out bonds to hydrogen. The formation energy is from the elements' crystals and molecules, whose runs had their own cutoff and k-meshes, with no correction. The electrons' responses are plain r²SCAN's. The spectrum is of independent electrons on a finer mesh, with the empty bands raised by HSE06's shift. The index is at 633 nm, from ε∞ in a finite field, with that spectrum's dispersion. A defect's absorption can pull a cell's index below √ε∞.", "check_against_measurements": {"summary": "Against measurements on deposited films, at their measured densities, this method's mean error, and its root-mean-square error in a change, were: Young's modulus 15% high and 31% (9 cases, and 4 with no value); index 31% high and 76% (10 cases, and 7 with no value); dielectric constant κ 4% low and 23% (13 cases, and 1 with no value). Over amorphous materials of all sorts, they were 1% high and 2% for 50 bond lengths, and 1% high and 13% for 53 coordination numbers. The index did no better than predicting no change. No formation energy or thermal conductivity was compared.", "properties": {"Young's modulus": {"bar": "missed, with an error in a change of 31%, against a bar of 22% and 143% for predicting no change", "least_change_taken_as_resolved": "37%"}, "dielectric constant κ": {"bar": "missed, with an error in a change of 23%, against a bar of 15% and 40% for predicting no change", "least_change_taken_as_resolved": "27%"}, "mean bond length": {"bar": "missed, with an error in a change of 2.7% among films, against a bar of 2% and 22% for predicting no change", "least_change_taken_as_resolved": "4%"}, "mean coordination number": {"bar": "missed, with an error in a change of 13% (15% among films), against a bar of 10% and 69% for predicting no change", "least_change_taken_as_resolved": "17%"}}, "failed": {"refractive index": "an error in a change of 76%, against a bar of 3.5% and 18% for predicting no change"}}, "atoms_in_the_cell": {"C": 91, "H": 32}, "density_g_per_cm3": 1.792, "youngs_modulus_gpa": 125.575, "mean_coordination": 3.077, "mean_bond_length_angstrom": 1.44, "formation_energy_ev_per_atom": 0.351, "pressure_gpa": 0.789, "bulk_modulus_gpa": 96.127, "shear_modulus_gpa": 48.966, "hse06_gap_between_levels_at_gamma_ev": 0.569, "failures": ["It gave no response to a field. Its gap in r²SCAN is under 0.25 eV, which is too narrow for a finite field."], "structure_from_the_learned_potential": {"cubic_cell_side_angstrom": 10.14, "positions_angstrom": {"C": [[4.611, 1.76, 8.294], [2.719, 7.826, 0.661], [0.317, 9.818, 4.271], [3.264, 10.032, 0.007], [5.541, 3.776, 4.538], [8.572, 6.818, 0.005], [5.713, 4.314, 8.251], [1.589, 1.582, 9.648], [5.993, 9.582, 1.912], [4.824, 2.534, 4.537], [9.133, 1.411, 5.459], [1.932, 0.251, 10.003], [4.839, 5.177, 0.962], [10.139, 7.757, 3.241], [8.799, 8.514, 5.337], [0.751, 2.768, 3.374], [7.422, 9.429, 8.795], [4.096, 5.183, 9.768], [6.631, 8.858, 6.488], [1.498, 3.553, 8.6], [1.369, 7.964, 3.394], [1.543, 9.248, 4.053], [2.553, 1.233, 3.774], [0.954, 9.356, 9.981], [3.494, 6.666, 4.007], [6.031, 9.598, 0.571], [7.969, 1.249, 10.026], [5.913, 4.306, 1.07], [4.557, 4.077, 8.896], [4.249, 6.037, 1.918], [4.464, 5.909, 3.315], [1.716, 4.597, 7.755], [6.637, 7.144, 3.69], [2.457, 6.79, 6.326], [0.123, 0.956, 4.835], [0.687, 5.188, 6.991], [9.731, 9.717, 9.557], [8.862, 7.516, 1.224], [6.679, 3.415, 0.598], [7.799, 9.494, 5.863], [5.351, 1.485, 5.389], [6.574, 3.896, 5.49], [8.569, 5.299, 6.079], [2.704, 10.051, 4.373], [3.691, 8.754, 0.216], [6.83, 2.936, 6.441], [3.569, 2.367, 3.785], [9.687, 3.309, 3.175], [1.252, 6.105, 6.062], [1.246, 1.881, 4.436], [7.041, 0.103, 9.907], [0.196, 1.924, 9.512], [4.619, 7.604, 6.141], [3.95, 1.034, 7.385], [3.088, 6.906, 1.742], [3.929, 2.714, 9.196], [5.843, 9.437, 3.211], [3.097, 3.365, 3.015], [9.876, 4.491, 2.385], [8.653, 7.462, 8.957], [6.432, 8.857, 7.893], [7.565, 2.688, 9.994], [9.399, 8.87, 3.949], [0.141, 3.139, 8.824], [9.315, 0.961, 9.735], [9.059, 5.518, 2.568], [5.746, 8.257, 5.598], [9.171, 3.689, 8.146], [1.761, 3.268, 2.373], [7.897, 3.299, 8.636], [6.797, 3.43, 7.778], [2.863, 7.348, 7.678], [5.5, 5.109, 3.97], [3.51, 6.985, 5.428], [7.876, 0.718, 5.796], [7.309, 5.117, 5.442], [5.223, 8.374, 8.436], [1.395, 8.107, 0.324], [6.1, 8.282, 4.135], [9.364, 6.912, 2.319], [9.426, 4.673, 7.042], [5.116, 8.494, 9.998], [6.707, 1.595, 5.959], [2.406, 2.633, 9.188], [1.099, 4.505, 1.785], [6.595, 5.859, 4.416], [4.311, 7.77, 7.536], [8.768, 8.928, 8.948], [3.371, 9.935, 5.537], [4.333, 0.665, 6.075], [2.558, 7.169, 3.029]], "H": [[4.031, 0.632, 10.02], [6.856, 7.073, 2.628], [2.729, 4.875, 7.513], [5.417, 0.16, 3.732], [2.253, 8.238, 7.897], [3.636, 4.279, 2.906], [1.587, 2.487, 5.286], [2.896, 0.851, 7.585], [1.628, 5.412, 2.062], [6.033, 5.357, 8.313], [5.688, 1.794, 8.28], [8.282, 7.569, 5.273], [0.872, 6.142, 5.048], [8.941, 8.595, 1.168], [4.301, 6.135, 9.29], [3.029, 5.148, 9.993], [9.626, 8.363, 6.043], [5.461, 7.545, 0.271], [8.118, 5.31, 3.064], [8.788, 3.126, 3.74], [8.591, 9.274, 3.336], [2.937, 9.257, 6.253], [2.283, 1.068, 2.73], [0.694, 7.316, 0.488], [1.058, 4.479, 0.695], [8.443, 5.742, 0.031], [4.256, 2.546, 0.097], [9.13, 2.461, 5.727], [1.83, 2.51, 1.577], [8.428, 6.932, 8.039], [2.629, 6.692, 8.508], [9.113, 6.115, 5.629]]}}, "structure_relaxed_by_dft": {"cubic_cell_side_angstrom": 10.14, "positions_angstrom": {"C": [[4.71, 1.762, 8.339], [2.718, 7.829, 0.662], [0.269, 9.832, 4.292], [3.293, 10.04, 0.034], [5.522, 3.773, 4.512], [8.599, 6.836, 10.08], [5.753, 4.306, 8.163], [1.646, 1.6, 9.612], [5.992, 9.585, 1.904], [4.815, 2.522, 4.539], [9.154, 1.394, 5.624], [1.969, 0.263, 9.99], [4.867, 5.208, 0.96], [10.108, 7.778, 3.226], [8.772, 8.495, 5.328], [0.714, 2.744, 3.41], [7.448, 9.404, 8.82], [4.208, 5.25, 9.712], [6.628, 8.822, 6.525], [1.531, 3.58, 8.578], [1.334, 7.978, 3.391], [1.488, 9.256, 4.089], [2.524, 1.229, 3.824], [0.988, 9.372, 9.934], [3.45, 6.653, 4.013], [6.041, 9.623, 0.568], [8.031, 1.25, 10.048], [5.956, 4.344, 1.092], [4.622, 4.1, 8.858], [4.199, 6.003, 1.926], [4.405, 5.894, 3.327], [1.733, 4.604, 7.725], [6.623, 7.162, 3.68], [2.428, 6.823, 6.341], [0.099, 0.948, 4.928], [0.665, 5.196, 6.972], [9.779, 9.737, 9.492], [8.862, 7.536, 1.172], [6.722, 3.453, 0.606], [7.8, 9.468, 5.939], [5.379, 1.463, 5.373], [6.56, 3.895, 5.439], [8.526, 5.3, 6.092], [2.648, 10.058, 4.452], [3.707, 8.751, 0.249], [6.894, 2.954, 6.361], [3.548, 2.343, 3.806], [9.656, 3.305, 3.223], [1.162, 6.166, 6.102], [1.211, 1.88, 4.496], [7.084, 0.108, 9.886], [0.243, 1.943, 9.477], [4.604, 7.599, 6.16], [4.067, 1.008, 7.419], [3.047, 6.888, 1.747], [3.987, 2.741, 9.197], [5.704, 9.395, 3.187], [3.084, 3.311, 2.98], [9.852, 4.475, 2.411], [8.741, 7.466, 8.885], [6.433, 8.798, 7.931], [7.589, 2.698, 10.004], [9.351, 8.884, 3.943], [0.169, 3.152, 8.809], [9.362, 0.969, 9.709], [9.047, 5.527, 2.547], [5.727, 8.243, 5.614], [9.179, 3.66, 8.112], [1.726, 3.204, 2.381], [7.904, 3.232, 8.607], [6.85, 3.415, 7.714], [2.845, 7.369, 7.693], [5.454, 5.129, 3.977], [3.462, 6.988, 5.437], [7.887, 0.693, 5.948], [7.279, 5.113, 5.437], [5.222, 8.35, 8.468], [1.403, 8.119, 0.29], [6.064, 8.294, 4.134], [9.345, 6.924, 2.279], [9.402, 4.656, 7.034], [5.132, 8.493, 10.026], [6.71, 1.589, 6.002], [2.46, 2.645, 9.151], [1.063, 4.439, 1.767], [6.545, 5.883, 4.415], [4.297, 7.763, 7.552], [8.813, 8.946, 8.885], [3.363, 9.931, 5.572], [4.379, 0.648, 6.079], [2.521, 7.178, 3.025]], "H": [[4.063, 0.643, 10.094], [6.861, 7.095, 2.62], [2.744, 4.875, 7.449], [5.02, 10.134, 3.605], [2.253, 8.275, 7.918], [3.651, 4.19, 2.779], [1.571, 2.493, 5.337], [3.007, 0.848, 7.625], [1.619, 5.351, 1.974], [6.082, 5.351, 8.148], [5.788, 1.769, 8.411], [8.229, 7.566, 5.238], [0.656, 6.399, 5.17], [8.97, 8.613, 1.114], [4.478, 6.169, 9.199], [3.131, 5.264, 9.899], [9.602, 8.325, 6.032], [5.503, 7.551, 0.306], [8.076, 5.333, 2.994], [8.752, 3.126, 3.793], [8.548, 9.303, 3.325], [2.991, 9.224, 6.294], [2.256, 1.04, 2.779], [0.689, 7.331, 0.437], [0.965, 4.364, 0.681], [8.47, 5.755, 10.115], [4.285, 2.61, 0.116], [9.179, 2.434, 5.932], [1.76, 2.409, 1.618], [8.612, 6.917, 7.958], [2.592, 6.706, 8.515], [9.035, 6.164, 5.696]]}}, "run_times": ["melt and quenches on learned NEPs in LAMMPS, and an anneal on PET-MAD-S 1.6, 6 runs (123 atoms): 4,365 to 5,507 s each on 4 vCPUs (AMD EPYC, Intel Xeon).", "r²SCAN+rVV10 relaxation in VASP, 6 runs (123 atoms): 331 to 696 s each on 16 vCPUs (AMD EPYC, Intel Xeon).", "r²SCAN response to a field in VASP, with no result, 3 runs: 62 to 4,517 s each on 16 vCPUs (AMD EPYC, Intel Xeon).", "r²SCAN+rVV10 elastic constants in VASP, 6 runs (123 atoms): 693 to 1,086 s each on 16 vCPUs (AMD EPYC, Intel Xeon).", "HSE06 levels in VASP, 4 runs (123 atoms): 85 to 561 s each on 16 vCPUs (AMD EPYC, Intel Xeon).", "r²SCAN optical spectrum in VASP, 4 runs (123 atoms): 287 to 436 s each on 16 vCPUs (AMD EPYC, Intel Xeon).", "r²SCAN response to a field in VASP (123 atoms): 2,960 s on 16 vCPUs (AMD EPYC).", "a step, with no result: 6,063 s on 16 vCPUs (AMD EPYC)."]}